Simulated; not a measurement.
{"formula": "Cu2(OH)3Cl", "space_group": "P2_1/m", "property": "lattice thermal conductivity", "of": {"temperature_K": 300}, "method": {"name": "the phonons' Boltzmann equation with three-phonon, four-phonon and isotope scattering but none by spins, and wave-like tunnelling between branches, on forces from r²SCAN+rVV10", "program": "The DFT code, and phono3py 4.13, with our own scripts for the force constants, the four-phonon rates and the isotopes' scattering", "known_error": "In our test of r²SCAN+rVV10 near 300 K on 14 crystals of layers or chains, and none of molecules, it was typically a factor of 1.4 from the measured value, and mostly too high. None of those was a metal or a magnet, or held hydrogen. Our first tests had four-phonon rates from the quartic constants alone. With this record's method, on r²SCAN's or r²SCAN+rVV10's forces from the DFT code, 68 crystals' conductivities near 300 K lay a median of 12% above their measured values, and missed them by a factor of 1.3 on average. Most of those have no molecular ion."}, "notes": ["The conductivity is a mean over directions, for the perfect lattice as it is at 0 K, whether or not that survives to this temperature.", "The force constants were fitted to the forces in 40 randomly displaced supercells, with Born charges found by perturbation theory with PBEsol+U, on the crystal as relaxed in that, with a U of 7 eV on Cu.", "Across weak bonds the value is the least sure: in three layered crystals, other random supercells moved it by 11 to 24%, and the ratio of the best direction to the worst by up to 37%.", "The forces are those of the antiferromagnetic state that was calculated, at 0 K. Heat that the spins carry is left out, and so is their scattering of phonons. That scattering would lower the lattice's part, above all where the spins are disordered. In our test at 300 K, MnF₂, MnO and MnTe, and NiO and Fe₂O₃ with a U, came out at 0.7 to 1.4 times their measured conductivities, but Cr₂O₃ at 3.4 times.", "The strongest bonds set the cubic forces' share, which says little of a loosely held atom.", "The carriers' medians are weighted by the heat that each mode carries, and that of the free path needn't be the product of the other two. These medians follow whichever modes still carry the heat, so more scattering can raise them.", "The carriers' speed along a direction is only its part that way, and the figures that name no direction are of the mean.", "Branches are counted from the lowest at each wavevector.", "The phonons' mesh has 441 wavevectors, and a listed mode's share of the heat is that of all its equivalent wavevectors together. The modes nearest Γ also stand for the longer waves that the mesh misses, so their shares, and those of the lowest frequencies, depend on the mesh.", "Tunnelling between branches is in the conductivity, and is left out of the shares of the heat and of the medians.", "Hydrogen's zero-point motion is large, and its effect on the force constants is left out. In our test, r²SCAN gave LiH 1.5 times its measured conductivity, and NaH 3 times a pressed pellet's.", "An element's sites are numbered in the order in which the structure lists them.", "The heat capacity and the diffusivity too are the vibrations' alone.", "Wavevectors q are in the reciprocal axes of the conventional cell.", "The remaining notes are on the crystal's structure and ground state.", "A real form can lie above another if it is made at high pressure or temperature. DFT can also misrank two forms, as r²SCAN puts rutile above anatase, and hcp Co above bcc.", "Without a U, the gap in r²SCAN+rVV10 of a compound with moments on an open d shell can be several times too narrow.", "r²SCAN+rVV10 can choose the wrong magnetic order, or give one to a crystal that really has none."], "caution": "The crystal's structure or ground state is in some doubt; see the notes after the results.", "structure": {"cell": {"a": 5.606, "b": 6.053, "c": 5.674, "beta": 93.36}, "sites": [["Cu", "2a", 0, 0, 0], ["Cu", "2e", 0.5026, 0.25, 0.9866], ["O", "2e", 0.1241, 0.25, 0.1735], ["O", "4f", 0.3157, 0.5056, 0.8572], ["H", "2e", 0.0692, 0.25, 0.3329], ["H", "4f", 0.3001, 0.5314, 0.6868], ["Cl", "2e", 0.7897, 0.25, 0.6235]], "relaxed_in": "r²SCAN+rVV10", "starting_structure": "a measured one from the Crystallography Open Database"}, "values": {"conductivity_W_per_m_K": 4.9, "conductivity_by_axis_W_per_m_K": {"a": 4.4, "b": 8.4, "c": 2.0}, "principal_conductivities_W_per_m_K": [2.0, 4.4, 8.4], "isotopically_pure_conductivity_W_per_m_K": 5.0, "conductivity_in_100_nm_grains_W_per_m_K": 3.7, "conductivity_by_axis_within_one_100_nm_grain_W_per_m_K": {"a": 3.3, "b": 6.5, "c": 1.4}, "frequency_below_which_heat_is_carried_in_100_nm_grains_cm-1": {"50%": 78, "90%": 215}, "percent_of_heat_by_the_lowest_three_branches_in_100_nm_grains": 54, "lattice_thermal_diffusivity_mm2_per_s": 2.0, "isochoric_heat_capacity_MJ_per_m3_K": 2.43, "heat_carriers": {"median_free_path_nm": 17, "median_speed_km_per_s": 2.5, "median_lifetime_ps": 6.6, "percent_of_heat_capacity_that_carries_half_the_heat": 1.7}, "heat_carriers_along_the_best_direction": {"median_speed_km_per_s": 2.4, "median_lifetime_ps": 5.1, "percent_of_heat_capacity_that_carries_half_the_heat": 1.8}, "heat_carriers_along_the_worst_direction": {"median_speed_km_per_s": 1.7, "median_lifetime_ps": 14, "percent_of_heat_capacity_that_carries_half_the_heat": 0.25}, "frequency_below_which_heat_is_carried_cm-1": {"50%": 62, "90%": 195}, "percent_of_heat_by_frequency_cm-1": {"0 to 50": 33, "50 to 75": 25, "75 to 100": 10, "100 to 125": 5, "125 to 150": 10, "150 to 175": 5, "175 to 200": 4, "200 to 225": 5, "over 225": 4}, "percent_of_heat_by_branch": {"1": 15, "2": 23, "3": 26, "4": 2, "5": 1, "6": 1, "7 to 54": 32}, "modes_that_carry_the_most_heat": [{"branch": 3, "at": "q = (0, 1/7, 0)", "equivalent_wavevectors": 2, "frequency_cm-1": 46, "speed_km_per_s": 5.6, "lifetime_ps": 35, "percent_of_heat": 4.4}, {"branch": 3, "at": "q = (1/9, 1/7, 0)", "equivalent_wavevectors": 4, "frequency_cm-1": 55, "speed_km_per_s": 5.3, "lifetime_ps": 22, "percent_of_heat": 4.1}, {"branch": 3, "at": "q = (1/9, 0, 0)", "equivalent_wavevectors": 2, "frequency_cm-1": 31, "speed_km_per_s": 4.7, "lifetime_ps": 29, "percent_of_heat": 2.0}, {"branch": 3, "at": "q = (0, 1/7, 1/7)", "equivalent_wavevectors": 4, "frequency_cm-1": 54, "speed_km_per_s": 4.8, "lifetime_ps": 12, "percent_of_heat": 1.9}, {"branch": 3, "at": "q = (1/9, 1/7, −1/7)", "equivalent_wavevectors": 4, "frequency_cm-1": 60, "speed_km_per_s": 4.6, "lifetime_ps": 13, "percent_of_heat": 1.7}, {"branch": 3, "at": "q = (0, 0, 1/7)", "equivalent_wavevectors": 2, "frequency_cm-1": 36, "speed_km_per_s": 4.0, "lifetime_ps": 21, "percent_of_heat": 1.5}, {"branch": 2, "at": "q = (1/9, 1/7, 0)", "equivalent_wavevectors": 4, "frequency_cm-1": 30, "speed_km_per_s": 2.9, "lifetime_ps": 26, "percent_of_heat": 1.5}, {"branch": 1, "at": "q = (0, 1/7, 1/7)", "equivalent_wavevectors": 4, "frequency_cm-1": 28, "speed_km_per_s": 2.6, "lifetime_ps": 28, "percent_of_heat": 1.3}], "heat_capacity_weighted_anharmonic_linewidth_percent_of_frequency": 2.1, "cubic_forces_at_classical_thermal_displacements_percent_of_harmonic": 19, "four_phonon_percent_of_heat_carrying_phonons_scattering": 9, "tunnelling_percent_of_conductivity": 5}, "ground_state": {"method": "r²SCAN+rVV10", "program": "dft", "energy_above_hull_meV_per_atom": 6, "magnetic_order": "antiferromagnetic"}, "notes_on_the_results": {"notes": ["The isotopes' scattering is by Tamura's formula, with each atom's density of modes from our own sum over 18,518 wavevectors, in place of phono3py's widths.", "The four-phonon rates are our own sum of the golden rule. Beside the quartic constants, their amplitude has the cubic ones in second order, which cancel much of the quartic term where stiff bonds swing.", "Resonances, which the three-phonon rates already count, are subtracted from the four-phonon ones, and a rate that then falls below zero is set to zero.", "The direction of the lowest principal value lies 5° from the normal to a and b.", "The conductivity would be 10% higher without four-phonon scattering, and 1% lower in the relaxation-time approximation.", "Our own correction for the longest sound waves, which phono3py's mesh samples poorly, gives 12% of the conductivity.", "The grains' walls are taken to scatter every phonon. The conductivity in grains includes 0.26 W/(m K) of tunnelling, which was calculated again with the walls' scattering added to the modes' widths. The values by axis within one grain include tunnelling.", "Tunnelling isn't calculated again for the mean values without four-phonon scattering and with one isotope of each element, but is held at 0.25 W/(m K).", "By the fitted force constants, the lowest optical mode at Γ is 90 cm⁻¹, with 70% of its kinetic energy on Cu (37% on Cu2 and 33% on Cu1) and 24% on Cl; and the lowest mode of the waves that double the cell, at q = (0, 0, 1/2), is 40 cm⁻¹, moving the atoms mostly along a, with 73% of its kinetic energy on Cu (37% on Cu2 and 36% on Cu1) and 21% on O (13% on O2). A mode can be low because its atoms are heavy, so these shares needn't show which atom is held most loosely.", "A separate calculation of its harmonic spectrum, by frozen waves, found no imaginary mode at its own wavevectors.", "The remaining notes are on the crystal's structure and ground state.", "The crystal lies 6 meV per atom above another structure of this formula, one from the Materials Project in space group P2_1/c."]}, "run_times": {"this_property": ["Drawing of randomly displaced supercells: 3 s on 4 vCPUs (AMD EPYC).", "r²SCAN+rVV10 single point, 44 runs (spin-polarised): from 18 s (144 atoms, 3 k-points) to 3.1 min (180 atoms, 12 k-points) on 16 vCPUs (AMD EPYC), summing to 45 min.", "PBEsol+U single point, 2 runs (36 atoms, 24 k-points, spin-polarised): 20 to 22 s each on 4 vCPUs (AMD EPYC).", "PBEsol+U search for the lowest filling of the orbitals (36 atoms, 8 k-points, spin-polarised, light settings): 37 s on 4 vCPUs (AMD EPYC).", "PBEsol+U relaxation, 2 runs (36 atoms, spin-polarised): 22 s (24 k-points, 8 steps) and 24 s (120 k-points, 2 steps) on 16 vCPUs (AMD EPYC).", "PBEsol+U single point with band energies, 2 runs (36 atoms, 120 k-points, spin-polarised): 30 s (bands at 43 k-points) and 49 s (bands at 85 k-points) on 16 vCPUs (AMD EPYC).", "PBEsol+U DFPT permittivity and Born charges with their ground state (36 atoms, 48 k-points, further k-points of its own for the field's response, spin-polarised): 51 s on 16 vCPUs (AMD EPYC).", "phono3py and our own script, phonon Boltzmann transport with three-phonon scattering and randomly sampled four-phonon processes, after a fit of force constants to given forces (18 atoms, 441 three-phonon q-points): 32 min on 16 vCPUs (Intel Xeon).", "Together these used 21 vCPU-hours."]}}